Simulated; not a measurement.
{"formula": "YIrIn5", "space_group": "P4/mmm", "property": "optical response and colour of a metal", "method": {"name": "r²SCAN", "program": "dft", "known_error": "In our tests on 21 metals, its reflectance near 633 nm missed the measured one by 4 percentage points in the median, but by 19 to 28 in copper, TiN and AuAl₂, and in an earlier test by 38 in VN."}, "notes": ["The spectrum is that of independent particles, without local fields or spin–orbit coupling. The free electrons' damping isn't calculated, but taken as 0.1 eV. The transitions between bands are smeared by 0.1 eV, and their lifetimes, which would smooth peaks and dips, are left out.", "A reflectance is a flat surface's at normal incidence, and the colour is that of its mirror reflection in daylight. They and ε are means over polarisations. The film is free-standing and has that mean ε, and the sunlight is AM1.5G. The sphere is far smaller than the wavelength, and a value for a range is a mean over photon energy. The dip is the lowest clear local minimum from 390 to 750 nm, and its place is only rough.", "The lowest plasmon is taken as the first energy at which ε₁ rises through zero with an ε₂ under 2, or under 5 if that zero is sharp. The strongest peak of energy loss can lie far higher. Over 8 eV ε₁ often grazes zero, so the plasmon can be many eV wide, and another zero could have counted. Its energy hasn't been tested against measurement."], "values": {"unscreened_plasma_energy_of_free_electrons_eV": 4.77, "least_unscreened_plasma_energy_over_polarisations_eV": 4.12, "polarisation_of_plasmon_and_onset": "across c", "lowest_plasmon_eV": 12.47, "interband_onset_eV": null, "reflectance_percent": {"450 nm": 56, "550 nm": 57, "633 nm": 58, "650 nm": 57}, "permittivity_at_633_nm": {"ε1": 0.38, "ε2": 25}, "dip_in_reflectance": {"wavelength_nm": 480, "reflectance_percent": 53}, "interband_ε2": {"0.5 eV": 38, "0.75 eV": 39, "1 eV": 32, "1.25 eV": 25, "1.5 eV": 23, "2 eV": 25, "3 eV": 14, "5 eV": 6.5}, "colour_CIELAB": {"L*": 80, "a*": 1, "b*": 1, "C*": 2}, "sunlight_absorbed_by_an_opaque_piece_percent": 40, "daylight_through_a_10_nm_film_percent": 20, "width_of_hyperbolic_range_eV": 0.0, "absorption_of_a_small_sphere_in_water_um2_per_um3": {"400 to 700 nm": 14, "700 to 1350 nm": 5.5}, "mean_interband_ε2_from_800_to_2500_nm": 31}, "structure": {"cell": {"a": 4.644, "c": 7.444}, "sites": [["Y", "1a", 0, 0, 0], ["Ir", "1b", 0, 0, 0.5], ["In", "1c", 0.5, 0.5, 0], ["In", "4i", 0, 0.5, 0.3012]], "relaxed_in": "r²SCAN", "starting_structure": "a calculated one from the Open Quantum Materials Database"}, "ground_state": {"method": "r²SCAN", "program": "dft", "energy_above_hull_meV_per_atom": 0, "magnetic_order": "none"}, "notes_on_the_results": {"notes": ["The free electrons' plasma energy is 4.77 eV (5.1 across c and 4.1 along c). The plasmon is given for light polarised across c, where the crystal conducts best. That polarisation's ε₁ first rises through zero at 2.55 eV, but with an ε₂ of 14 that is too damped to count as a plasmon. The lowest zero that is sharp, or has little loss, is the plasmon at 12.47 eV.", "For light polarised across c, the ε₂ of the transitions between bands is already over 1 at 0.3 eV, the lowest energy that is looked at, so no onset is given. A clear window, in which it stays under 1 just above the plasmon, is looked for only where the plasmon lies under 5 eV.", "At 633 nm, by axis, ε is −2.6 + 22i across c and 6.4 + 32i along c.", "The absorption of a small sphere of it in water has no strong, clear peak between 0.5 and 5 eV, but rises to 81 μm² per μm³ by 5 eV. The sphere's plasmon needs ε₁ near −3.5 and a small ε₂.", "From 1.05 eV to 2.21 eV, ε₁ is negative for one polarisation and positive for another, and that is the widest of several such stretches. But to count as hyperbolic it has to be larger in size than ε₂ in both, and no such range is 0.05 eV wide. Within that stretch it comes nearest at 1.52 eV, where ε is −4.4 + 23i across c and 5.4 + 24i along c."]}, "run_times": {"this_property": ["r²SCAN single point with independent-particle optics (7 atoms, 384 k-points, 56 empty bands, k·p interpolation between the k-points): 11 min on 4 vCPUs (AMD EPYC)."]}}